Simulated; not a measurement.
{"formula": "CdHfCl6", "space_group": "P-31c", "property": "spin–orbit splittings at the band edges", "method": {"name": "r²SCAN with spin–orbit coupling", "program": "dft", "known_error": "In our tests on 11 semiconductors with no atom heavier than tellurium, r²SCAN's split-off energies were typically 5% under the measured ones (in Carrier and Wei, arXiv:cond-mat/0403409), while its gaps are usually too narrow, and its spin splittings have had only one test against measurement (Sakano et al., arXiv:1205.3005)."}, "notes": ["The bands, and so the gap, were made self-consistent with spin–orbit coupling, with no atom moved.", "The crystal has an inversion, which with time reversal keeps every level twofold, so no band's spins are split.", "Coordinates of k are in the reciprocal axes of the conventional cell.", "The remaining notes are on the crystal's structure and ground state.", "The gap of a halide in r²SCAN+rVV10 is typically 25 to 35% too narrow, by our tests."], "structure": {"cell": {"a": 6.474, "c": 11.673}, "sites": [["Cd", "2a", 0, 0, 0.25], ["Hf", "2c", "1/3", "2/3", 0.25], ["Cl", "12i", 0.0288, 0.3535, 0.1273]], "relaxed_in": "r²SCAN+rVV10", "starting_structure": "a calculated one, made by putting other elements into a structure from the Materials Project or the Crystallography Open Database and relaxing it with the learned potential PET-OMat"}, "values": {"r²SCAN_gap_without_the_coupling_eV": 4.19, "r²SCAN_gap_with_the_coupling_eV": 4.16, "valence_top_at": "near k = (0.6, −0.21, 0.13)", "conduction_bottom_at": "Γ", "valence_spin_splitting_meV": 0, "valence_spin_splitting_coefficient_α_eV_Å": 0, "conduction_spin_splitting_meV": 0, "conduction_spin_splitting_coefficient_α_eV_Å": 0}, "ground_state": {"method": "r²SCAN+rVV10", "program": "dft", "energy_above_hull_meV_per_atom": 0, "magnetic_order": "none"}, "notes_on_the_results": {"notes": ["Without the coupling, neither edge is a threefold level that lies clear of the other bands, so no split-off energy is given."]}, "run_times": {"this_property": ["r²SCAN single point, 2 runs (16 atoms): 14 s (32 k-points) and 29 s (144 k-points) on 4 vCPUs (Intel Xeon).", "r²SCAN single point with band energies, 2 runs (16 atoms, 32 k-points): 10 s (bands at 34 k-points) and 11 s (bands at 39 k-points) on 16 vCPUs (Intel Xeon).", "r²SCAN+SOC single point with band energies (16 atoms, 32 k-points, with a search for the band edges over many further k-points): 23 s on 16 vCPUs (Intel Xeon).", "Together these used 15 vCPU-minutes."]}}